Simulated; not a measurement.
{"series": "Scattering at TiAl(111), with adsorbed oxygen", "what_changes": "its amount", "about": "These values are gathered from the members' own records, and the series may have further members that aren't given here. A pair of members is compared in the methods that have both. The methods disagree on it if two put it in opposite orders, each by more than any stated margin, and it's otherwise too close to tell if one is within that margin. Signs are counted likewise. A percentage is null where the mean size is within the margin. Agreement between methods doesn't show that they're right.", "quantities": [{"quantity": "drift_lost", "methods_and_checks": ["Plane-wave PAW DFT in the DFT code gave the probabilities with which the face reflects each Bloch state at the Fermi level of a half-infinite crystal into each other one. Boltzmann's equation then gave what that costs a current along the face, with the crystal's own band velocities and one mean free path for all states. Nothing is fitted. Structures were relaxed in r²SCAN (with rVV10 under a sheet), in cells about 1 nm wide, but for steps and ordered layers. A learned potential first relaxed any defects and roughness, and annealed or melted any cover that was laid at random, which may have ordered. All methods share those structures. Faces and their endings were chosen by their geometry, and not by their energies. drift_lost is 0 for a face that keeps every electron's velocity along it, and 1 for a diffuse one, and it passes 1 where electrons are turned back. One minus it is the specularity that gives a thick film the same resistivity under Fuchs' boundary condition on this crystal's own Fermi surface. That isn't the one that the free-electron formula would fit, nor the share that keeps its wavevector. The added resistivity times the thickness is for one such face on a film that is much thicker than the mean free path, and doesn't depend on that path. Both are means over the current's directions in the face, unless one is named. A point defect's cross-section is the rise in drift_lost over the flat bare face's, times the area for each defect. The atoms are frozen. Left out are roughness on scales beyond the cell, any conduction by surface states or by a covering layer itself, collisions while an electron lingers at the face, and a thin film's own quantised bands. This method missed its lab check. The main method differed from 14 measured rises in resistivity of thin single-crystal films, of 6 elemental metals, by a factor of 1.8 on average (all too low), with a guessed roughness or cover and the other face diffuse. In the one magnet it was over fourfold too low. It differed from 12 measured effects of covering or roughening a face by a factor of 2.0 on average, and on differences between one metal's covers did hardly better than predicting none. Nearly all of those measurements are from one laboratory. No compound has a firm check. Earlier calculations of scattering at faces missed too. For adsorbates in eight small cells, a cutoff of 570 eV, a thicker slab and a denser self-consistent mesh each moved drift_lost by at most 1.5%, four times the summed k-points by at most 3% (but one bare face's by 7%), and a deeper and finer relaxation by at most 6%. Cells 1.5 times as wide moved it by at most 3% for four rough faces and by +13% for an oxidised one, and raised four lone adsorbates' cross-sections by 0 to 23%. A smearing of 0.2 eV can itself change a face's reflections. Quantum wave packets, in tight-binding models fitted to DFT, were run on wide unrelaxed films 4 to 10 nm thick, with a lifetime of 15 fs. Their rise over the bulk's resistivity was the following multiple of this model's for the same finite film: 1.07 to 1.4 for rough Cu(111) and Cu(100), 1.4 to 1.6 for rough Rh(111), 1.6 to 2.4 for rough Mo(100), 0.8 to 0.9 for flat Cu(111), 1.2 to 1.3 for flat Rh(111), and 1.6 to 1.9 for flat Mo(100). On flat Cu(100) they gave a rise of 2 to 4%, where this model gives under 0.5%."], "members": [{"member": "flat and bare", "r²SCAN": 0.826, "PBEsol": 0.845, "LAK": 0.808}, {"member": "one adsorbed O in the cell", "note": "It has one in each 111 Å².", "r²SCAN": 0.861, "PBEsol": 0.884, "LAK": 0.85}, {"member": "about 8 O atoms on each nm², laid at random and annealed", "r²SCAN": 0.837, "PBEsol": 0.846, "LAK": 0.835}, {"member": "about 16 O atoms on each nm², laid at random and annealed"}]}]}